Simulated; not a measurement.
{"formula": "Ga2SiS", "space_group": "I-42d", "property": "relaxed structure and formation energy", "method": {"name": "r²SCAN", "program": "dft", "known_error": "On compounds other than oxides and halides in our tests, it missed measured formation enthalpies by 0.06 eV per atom and volumes by 1.6% on average. Its competing phases and elements may have used one too. Put on one zero, their energies agreed within 0.13 meV per atom in nine of ten, but about one magnetic run in fifty ended in another state."}, "notes": ["A learned potential took the relaxation's first steps, and DFT finished it. No distortion of lower symmetry was looked for, except any that an order of spins or orbitals brings, so the crystal may be unstable against one.", "The hull is built from a list of measured and predicted phases of these elements, in the same method. Most of those were relaxed by a learned potential and then loosely by DFT, which in a few left the potential's cell as it was.", "Our list of phases has no other structure of this formula, so none was compared.", "The gap in r²SCAN is typically 20 to 30% too narrow, by our tests."], "structure": {"cell": {"a": 5.536, "c": 11.236}, "sites": [["Ga", "8d", 0.2392, 0.25, 0.125], ["Si", "4a", 0, 0, 0], ["S", "4b", 0, 0, 0.5]], "relaxed_in": "r²SCAN", "before_relaxation": {"source": "a calculated one from the Alexandria database", "space_group": "I-42d", "cell": {"a": 5.593, "c": 11.355}, "sites": [["Ga", "8d", 0.2385, 0.25, 0.125], ["Si", "4a", 0, 0, 0], ["S", "4b", 0, 0, 0.5]]}}, "values": {"formation_energy_eV_per_atom": -0.338, "energy_above_hull_meV_per_atom": 51, "cohesive_energy_eV_per_atom": 3.66, "band_gap_eV": 1.7, "gap_is_direct": false, "least_direct_gap_eV": 1.87, "density_g_per_cm3": 3.85, "volume_Å3_per_atom": 21.52, "magnetic_order": "none", "dimensions_of_bonding": 3, "is_polar": false, "nearest_neighbours_Å": {"Ga–Si": 2.38, "Ga–S": 2.44}, "neighbours": {"Ga": "2 Si at 2.38 Å and 2 S at 2.44 Å", "Si": "4 Ga at 2.38 Å [tetrahedron]", "S": "4 Ga at 2.44 Å [SGa₄ tetrahedron]"}, "shortest_distances_of_other_pairs_Å": {"Ga–Ga": 3.83, "Si–Si": 3.94}, "lowest_mixture_of_other_formulas": [{"formula": "GaS", "space_group": "P6_3/mmc", "share_of_atoms": 0.5, "formation_energy_eV_per_atom": -0.777, "structure_is_from": "the Materials Project"}, {"formula": "Ga", "share_of_atoms": 0.25}, {"formula": "Si", "share_of_atoms": 0.25}], "energy_above_that_mixture_meV_per_atom": 51}, "notes_on_the_results": {"notes": ["The formation energy is relative to α-Ga, diamond Si and orthorhombic S₈.", "No moments survive from a start with parallel spins.", "The band gap is indirect, from Γ to the zone-boundary point k = (0.5, 0.5, 0). The least direct gap lies at Γ. Here k is in the reciprocal axes of the conventional cell."]}, "run_times": {"relaxation_and_ground_state": ["The learned potential PET-MAD, first guess at the structure, which DFT may not use (8 atoms): 11 s on 4 vCPUs (AMD EPYC).", "r²SCAN single point, 2 runs (8 atoms): 9 s (245 k-points) and 34 s (75 k-points, spin-polarised) on 4 vCPUs.", "r²SCAN relaxation (8 atoms, 75 k-points, 5 steps): 6 s on 4 vCPUs (Intel Xeon 6975P-C).", "r²SCAN single point with band energies, 3 runs (8 atoms, 75 k-points): from 4 s (bands at 11 k-points) to 6 s (bands at 22 k-points) on 4 vCPUs (AMD EPYC), summing to 16 s.", "Together these used 5.1 vCPU-minutes."]}}